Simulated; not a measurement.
{"step": "Si–Si + H₂S → Si–SH + H–Si", "site": "a vacancy of O", "place": "5.4 Å into the amorphous SiO₂ from interface 1, amorphous InGaZnO₄ under amorphous SiO₂", "stack": "amorphous SiO₂ on amorphous InGaZnO₄ (model 2)", "series": ["the reactions of one O vacancy (at O130, a vacancy of O) in a stack of amorphous SiO₂ on amorphous InGaZnO₄ (model 2), by the reagent", "the step Si–Si + H₂S → Si–SH + H–Si, at the O vacancy of amorphous SiO₂ in a stack of amorphous SiO₂ on amorphous InGaZnO₄ (model 2), by its depth at interface 1, amorphous InGaZnO₄ under amorphous SiO₂"], "model": "The clean cell has 245 atoms and is 11.0 × 11.0 Å in the plane. It repeats 14 Å of amorphous InGaZnO₄ and 13 Å of amorphous SiO₂, with no vacuum. The periodic stack has 14 Å of amorphous InGaZnO₄ and 13 Å of amorphous SiO₂, with two abrupt interfaces and no hydrogen. Both glasses were melted and quenched together, with walls to keep their cations from mixing, on the learned potential NEP89, and then annealed on the learned potential PET-MAD, while a restraint kept the layers from polarising along the normal. This one was chosen from 8 that r²SCAN relaxed, by their energies, gaps, built-in fields and odd coordinations. r²SCAN aged it by keeping whichever of 280 local disturbances lowered it, and relaxed its atoms and its period at a fixed area. It is one model of many possible local structures.", "method": "Plane-wave PAW DFT in our DFT code, with waves that fade out about a cutoff of 510 eV and end at 561, the one k-point (¼, ¼, ¼) and 0.01 eV of Gaussian smearing. A model of springs sketched routes for this step, with its possible partners and the sides from which they meet. A learned potential followed those, and proposed 2 routes. The meta-GGA r²SCAN took a single point at each one's top, and relaxed the ends of each, with all atoms free in a fixed lattice. It ran a climbing-image nudged elastic band of five inner images on 2 of them, and the one with about the lowest top is given, with a preference for the named bonds and for low ends. The screened hybrid HSE06 then relaxed that route's ends and band again. The values in the double range-separated hybrid HISS are single points on HSE06's structures. The values in r²SCAN+rVV10 and the GGA RPBE are single points on r²SCAN's structures. The periodic images of each stage's fitted dipole are removed by this study's own model of layered dielectrics. Every functional's start, top and end were solved with a search for lower electronic states. This is one step at one site of one model, and another mechanism can be lower. The energies have no vibrations, tunnelling or temperature.", "known_errors": "Against 10 measured activation energies of H₂'s reaction with dangling bonds and of the H's loss, with zero-point terms, HSE06 was 0.35 eV off on average (16% of their size). That missed our marks, but beat predicting no change between like cases. The others' mean misses were: HISS 0.36 eV (17%), r²SCAN 0.39 eV (18%). At the Si and Ge of a channel, its barriers counted from H₂ in the gas were on average 0.33 eV too low (21%), and its energies to free an H atom 0.48 eV too high (18%). Some of the measured barriers count from H₂ dissolved in the oxide, which could move that first error by 0.1 eV (6%) either way. Those are all in Si, SiGe, SiC or SiO₂, and no other material's, passivant's or step's energy was checked. In 162 cases drawn at random, a wider search from another seed found a top over 0.1 eV lower in r²SCAN for 11, by up to 1.05 eV (65% of its barrier). In 124 cases, VASP's r²SCAN barrier on the same structures differed by 0.01 eV on average (0.9%). A site alone was relaxed once from the clean stack's structure, with no search for lower forms. ", "notes": ["In HSE06 and r²SCAN the program warned that an end may lie above its minimum, which would make the barrier from it too low.", "In r²SCAN the path passes a well of at least 0.21 eV, so it is more than one step, and only one of its tops was climbed.", "In r²SCAN the path dips at least 0.05 eV under its start on that side of the top, so the barrier from that dip is higher."], "conventions": "The reaction energy is the end's less the start's. Each is this route's own local minimum, with the reactants or the products side by side, and their lowest form can lie well under it. Atoms keep their numbers in the clean stack, but for added ones and the site's own H, which follow those, and z runs across the layers. Each near atom is given in one periodic image, so a bond may cross the cell's edge. An IAO charge is an atom's charge in our DFT code's intrinsic atomic orbitals.", "bonds_in_HSE06": {"broken": ["Si152–Si170", "S246–H248"], "formed": ["Si152–H248", "Si170–S246"]}, "barrier_eV": {"HSE06": 2.17, "HISS": 2.42, "r²SCAN": 2.03, "r²SCAN+rVV10": 2.04, "RPBE": 1.82}, "reverse_barrier_eV": {"HSE06": 1.79, "HISS": 1.94, "r²SCAN": 1.68, "r²SCAN+rVV10": 1.64, "RPBE": 1.77}, "reaction_energy_eV": {"HSE06": 0.37, "HISS": 0.48, "r²SCAN": 0.36, "r²SCAN+rVV10": 0.4, "RPBE": 0.06}, "eV over the neutral site alone and H₂S in the gas": {"start": {"HSE06": 0.42, "HISS": 0.3, "r²SCAN": 0.13, "r²SCAN+rVV10": -0.23, "RPBE": 1.03}, "top": {"HSE06": 2.59, "HISS": 2.72, "r²SCAN": 2.16, "r²SCAN+rVV10": 1.82, "RPBE": 2.86}, "end": {"HSE06": 0.8, "HISS": 0.78, "r²SCAN": 0.49, "r²SCAN+rVV10": 0.18, "RPBE": 1.09}}, "agreement_of_the_functionals": {"spread_of_the_barrier": "0.60 eV, or 28% of HSE06's barrier", "all_give_the_reaction_energy_one_sign": true}, "paths": {"HSE06": {"distance_along_it_angstrom": [0.0, 1.51, 3.06, 4.56, 6.11, 7.56, 8.88], "uncorrected_energy_eV": [0.0, -0.05, -0.01, 0.44, 2.17, 0.71, 0.37], "lengths_angstrom": {"Si152–Si170": [2.38, 2.38, 2.37, 2.41, 2.87, 3.36, 3.63], "Si152–H248": [4.24, 4.06, 3.14, 2.38, 1.71, 1.43, 1.44], "Si170–S246": [3.13, 3.2, 3.33, 3.39, 2.75, 2.23, 2.17], "S246–H248": [1.35, 1.35, 1.34, 1.33, 1.84, 2.46, 2.62]}}, "r²SCAN": {"distance_along_it_angstrom": [0.0, 1.33, 3.33, 4.73, 6.46, 8.29, 10.79], "uncorrected_energy_eV": [0.0, 0.16, -0.05, -0.05, 0.34, 2.03, 0.35], "lengths_angstrom": {"Si152–Si170": [2.38, 2.38, 2.38, 2.38, 2.4, 2.89, 3.64], "Si152–H248": [4.53, 3.57, 3.89, 3.84, 2.54, 1.71, 1.44], "Si170–S246": [3.31, 3.53, 3.24, 3.19, 3.46, 2.8, 2.18], "S246–H248": [1.34, 1.34, 1.34, 1.34, 1.33, 1.88, 2.64]}}}, "hydrogen's_vibrations_in_r²SCAN": {"moving_atoms_with_all_others_held": ["H248"], "harmonic_modes_per_cm": {"start": [281, 833, 2672], "top": ["777i", 945, 1745], "end": [858, 939, 2443]}, "zero_point_energy_to_add_eV": {"barrier": {"H": -0.068, "D": -0.048}, "reverse_barrier": {"H": -0.096, "D": -0.068}, "reaction_energy": {"H": 0.028, "D": 0.02}}}, "rates": {"about": "Estimates as (kT/h) exp(−barrier/kT), with any zero-point term above, and with no entropy or tunnelling. They are for atoms that already lie as at that end, so the supply of a reactant isn't in them. A barrier under 0.15 eV has none, nor has a path with no top between its ends, or an end that is held or that lies over a dip. The isotope ratio is from the harmonic partition functions of the modes above. An error of 0.1 eV is a factor of 18 at 125 °C, and of 6 at 400 °C.", "forward at 125 °C": {"log10_per_second": {"HSE06": -13.7, "HISS": -16.9, "r²SCAN": -11.9, "r²SCAN+rVV10": -12.0, "RPBE": -9.3}, "spread_in_decades": 7.6, "rate_over_that_with_D_for_every_moving_H": 2.2}, "forward at 400 °C": {"log10_per_second": {"HSE06": -2.6, "HISS": -4.5, "r²SCAN": -1.5, "r²SCAN+rVV10": -1.6, "RPBE": 0.0}, "spread_in_decades": 4.5, "rate_over_that_with_D_for_every_moving_H": 1.8}, "reverse at 125 °C": {"log10_per_second": {"HSE06": -8.5, "HISS": -10.4, "r²SCAN": -7.1, "r²SCAN+rVV10": -6.6, "RPBE": -8.3}, "spread_in_decades": 3.8, "rate_over_that_with_D_for_every_moving_H": 2.4}, "reverse at 400 °C": {"log10_per_second": {"HSE06": 0.5, "HISS": -0.7, "r²SCAN": 1.3, "r²SCAN+rVV10": 1.6, "RPBE": 0.6}, "spread_in_decades": 2.3, "rate_over_that_with_D_for_every_moving_H": 1.8}}, "electrons_in_HSE06": {"gap of amorphous InGaZnO₄, eV": 2.62, "start": {"iao_charges": {"S246": -0.2, "H247": 0.13, "H248": 0.15, "Si170": 1.37, "Si152": 1.39}, "localised orbitals over the valence edge of amorphous InGaZnO₄": [{"eV": -0.05, "spin": "both", "filling": 1.0, "largest_shares": {"Si170": 0.14, "Si152": 0.14, "O209": 0.05, "O194": 0.05}}, {"eV": 1.09, "spin": "both", "filling": 1.0, "largest_shares": {"S246": 0.68}}]}, "top": {"iao_charges": {"S246": -0.47, "H247": 0.1, "H248": -0.06, "Si170": 1.6, "Si152": 1.56}, "localised orbitals over the valence edge of amorphous InGaZnO₄": [{"eV": 1.54, "spin": "both", "filling": 1.0, "largest_shares": {"S246": 0.64}}, {"eV": 1.88, "spin": "both", "filling": 1.0, "largest_shares": {"S246": 0.52, "H248": 0.17}}]}, "end": {"iao_charges": {"S246": -0.29, "H247": 0.12, "H248": -0.23, "Si170": 1.58, "Si152": 1.6}, "localised orbitals over the valence edge of amorphous InGaZnO₄": [{"eV": -0.41, "spin": "both", "filling": 1.0, "largest_shares": {"S246": 0.24, "H248": 0.06, "O194": 0.06, "Si170": 0.04}}, {"eV": 0.76, "spin": "both", "filling": 1.0, "largest_shares": {"S246": 0.67}}]}}, "ends_in_HSE06": {"start": [{"atom": "S246", "bonds_angstrom": {"H247": 1.334, "H248": 1.347}, "bond_angles_degrees": [95.6]}, {"atom": "H247", "bonds_angstrom": {"S246": 1.334}}, {"atom": "H248", "bonds_angstrom": {"S246": 1.347}}, {"atom": "Si170", "bonds_angstrom": {"O97": 1.624, "O194": 1.626, "O118": 1.636, "Si152": 2.379}, "bond_angles_degrees": [100.2, 102.5, 108.2, 108.2, 109.1, 127.9]}, {"atom": "Si152", "bonds_angstrom": {"O95": 1.639, "O213": 1.648, "O220": 1.648, "Si170": 2.379}, "bond_angles_degrees": [103.7, 106.0, 110.2, 110.6, 111.1, 114.8]}], "end": [{"atom": "S246", "bonds_angstrom": {"H247": 1.342, "Si170": 2.168}, "bond_angles_degrees": [93.3]}, {"atom": "H247", "bonds_angstrom": {"S246": 1.342}}, {"atom": "H248", "bonds_angstrom": {"Si152": 1.441}}, {"atom": "Si170", "bonds_angstrom": {"O194": 1.609, "O97": 1.624, "O118": 1.655, "S246": 2.168}, "bond_angles_degrees": [99.3, 101.1, 106.4, 108.0, 113.5, 128.5]}, {"atom": "Si152", "bonds_angstrom": {"H248": 1.441, "O95": 1.612, "O213": 1.631, "O220": 1.637}, "bond_angles_degrees": [100.4, 104.4, 110.8, 112.1, 112.3, 116.0]}]}, "near_atoms_in_HSE06_angstrom": {"start": {"H248": [-0.38, 1.15, 2.97], "Si170": [1.03, 0.24, -1.08], "Si152": [-1.04, -0.88, -0.7], "S246": [0.21, 0.52, 1.93], "H247": [1.35, 0.24, 2.58], "O213": [-2.18, 0.03, 0.08], "O194": [2.18, -0.52, -0.21], "O220": [-0.81, -2.3, 0.1], "O97": [1.37, 1.8, -0.84], "O118": [1.25, -0.1, -2.67], "O95": [-1.55, -1.28, -2.21], "Si167": [-2.73, 1.54, 0.25], "O91": [-0.2, 3.4, 0.45], "O203": [-2.14, 2.35, -1.06], "O235": [1.64, -2.91, 0.81], "Si145": [2.65, -2.04, -0.09], "Si169": [1.35, 3.05, 0.21], "Si171": [0.21, -3.54, 0.37], "O229": [-2.28, 2.55, 1.5], "O182": [2.58, -2.68, -1.59], "O226": [2.17, 2.95, 1.57], "Si151": [1.29, 0.27, -4.22], "O112": [-0.15, -1.58, 4.1], "O116": [0.4, -4.39, -0.98], "Si164": [-2.75, -1.67, -3.21], "O108": [2.13, -0.21, 4.58], "O237": [-3.83, -2.48, -2.32], "O206": [-1.78, 1.58, 4.55], "Si175": [-3.23, 1.12, 4.08], "Si146": [0.97, -1.19, 5.19], "O67": [2.78, 2.32, 3.97], "Si166": [2.9, 1.14, 5.07]}, "top, those over 0.1 Å from the start": {"H248": [0.0, 0.0, 0.0], "Si170": [1.29, 0.4, -0.94], "Si152": [-1.21, -0.99, -0.69], "S246": [0.45, 0.64, 1.67], "H247": [1.15, -0.47, 1.89], "O213": [-2.33, -0.05, 0.02], "O194": [2.43, -0.54, -0.34], "O220": [-0.95, -2.38, 0.11], "O97": [1.72, 1.95, -0.86], "O118": [1.12, 0.02, -2.53], "O91": [-0.14, 3.24, 0.38], "O235": [1.54, -2.83, 0.73], "Si145": [2.67, -2.11, -0.17], "Si169": [1.45, 3.15, 0.23], "O182": [2.55, -2.77, -1.64], "O226": [2.21, 3.21, 1.62], "Si151": [1.26, 0.3, -4.11], "O116": [0.31, -4.35, -1.07]}, "end, those over 0.1 Å from the start": {"H248": [0.01, -0.93, -0.93], "Si170": [1.68, 0.69, -0.75], "Si152": [-1.36, -1.3, -0.66], "S246": [0.5, 0.69, 1.07], "H247": [0.79, -0.59, 1.35], "O213": [-2.29, -0.15, 0.01], "O194": [2.74, -0.46, -0.37], "O220": [-1.24, -2.63, 0.29], "O97": [2.31, 2.18, -0.72], "O118": [1.19, 0.38, -2.3], "O95": [-1.85, -1.7, -2.14], "Si167": [-2.62, 1.43, 0.22], "O91": [0.11, 3.19, 0.28], "O203": [-1.94, 2.2, -1.09], "O235": [1.37, -2.63, 0.65], "Si145": [2.62, -2.06, -0.2], "Si169": [1.72, 3.37, 0.23], "Si171": [0.08, -3.58, 0.34], "O229": [-2.12, 2.46, 1.44], "O182": [2.38, -2.64, -1.7], "O226": [2.33, 3.47, 1.69], "Si151": [1.3, 0.43, -3.92], "O112": [-0.22, -1.54, 3.97], "O116": [0.25, -4.3, -1.09], "Si164": [-2.96, -1.76, -3.29], "O108": [2.08, -0.21, 4.47], "O237": [-4.24, -2.45, -2.59], "Si146": [0.93, -1.18, 5.06]}}, "other_routes_in_r²SCAN": ["Its top lies 0.03 eV under the given one's, and in it Si152–H248 also forms, Si170–S246 also forms, Si152–S246 doesn't change as named and Si170–H248 doesn't change as named."], "run_times": ["r²SCAN relaxation in our DFT code (245 atoms): 64 s on 16 vCPUs (AMD EPYC).", "r²SCAN single point with a search for lower states in our DFT code, 5 runs (244 to 247 atoms): 119 to 228 s each on 16 vCPUs (AMD EPYC, Intel Xeon).", "sketches of the reaction's routes from a model of springs: 4 s on 2 vCPUs (AMD EPYC).", "searches for saddles and their ends with a learned potential, and not DFT (247 atoms): 94 s on one shared H100.", "r²SCAN single point in our DFT code, 2 runs (247 atoms): 48 to 91 s each on 16 vCPUs (AMD EPYC, Intel Xeon).", "r²SCAN relaxation of a reaction's end in our DFT code, 5 runs (244 to 247 atoms): 104 to 311 s each on 16 vCPUs (AMD EPYC, Intel Xeon).", "r²SCAN elastic band in our DFT code, 2 runs (247 atoms): 918 to 1,144 s each on 16 vCPUs (AMD EPYC).", "HSE06 relaxation in our DFT code (245 atoms): 499 s on 16 vCPUs (AMD EPYC).", "HSE06 single point with a search for lower states in our DFT code, 5 runs (244 to 247 atoms): 34 to 50 s each on one H200.", "HSE06 relaxation of a reaction's end in our DFT code, 2 runs (244 to 247 atoms): 16 to 30 s each on one H200.", "HSE06 relaxation of a reaction's end in our DFT code (247 atoms): 400 s on 16 vCPUs (Intel Xeon).", "HSE06 elastic band in our DFT code (247 atoms): 153 s on one H200.", "HISS single point with a search for lower states in our DFT code, 5 runs (244 to 247 atoms): 51 to 76 s each on one H200.", "RPBE single point with a search for lower states in our DFT code, 5 runs (244 to 247 atoms): 85 to 134 s each on 16 vCPUs (AMD EPYC).", "r²SCAN+rVV10 single point with a search for lower states in our DFT code, 5 runs (244 to 247 atoms): 110 to 202 s each on 16 vCPUs (AMD EPYC).", "r²SCAN displacements of hydrogen in our DFT code, 3 runs (247 atoms): 156 to 345 s each on 16 vCPUs (AMD EPYC, Intel Xeon)."]}